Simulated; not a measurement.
{"formula": "Ba6NiPd2Au", "space_group": "R3", "property": "Bader charges", "method": {"name": "r²SCAN, with Bader's analysis of the density", "program": "our DFT code", "known_error": "In our tests on over 100 crystals, our DFT code's and VASP's mean charges of an element differed by 0.01 e in the median, and by about 0.3 e at most, in perchlorates, where our DFT code's match a calculation with all the electrons."}, "notes": ["A Bader charge is not an oxidation state: in a salt it's usually smaller, and in an alloy it also counts how the atoms share the space.", "Our own script averages the atoms' charges, and gives any maximum of the density on a bond between two like atoms of a non-metal or metalloid to those atoms.", "Electrons between the atoms, as in an electride, count as an atom's unless the density has a maximum there.", "The values leave out spin–orbit coupling."], "structure": {"cell": {"a": 7.892, "c": 22.342}, "sites": [["Ba", "9b", 0.0013, 0.3384, 0], ["Ba", "9b", 0.0091, 0.6903, 0.1711], ["Ni", "3a", 0, 0, 0.254], ["Pd", "3a", 0, 0, 0.0811], ["Pd", "3a", 0, 0, 0.5853], ["Au", "3a", 0, 0, 0.756]], "relaxed_in": "r²SCAN", "starting_structure": "a calculated one from the Alexandria database"}, "values": {"mean_charges_e": {"Ba": 1.0, "Ni": -1.48, "Pd": -1.57, "Au": -1.39}, "mean_basin_volumes_Å3": {"Ba": 37.9, "Ni": 39.5, "Pd": 44.3, "Au": 46.5}}, "ground_state": {"method": "r²SCAN", "program": "our DFT code", "energy_above_hull_meV_per_atom": 95, "magnetic_order": "none"}, "run_times": {"this_property": ["Our DFT code, r²SCAN single point with Bader charges (10 atoms, 245 k-points): 26 s on 16 vCPUs (AMD EPYC)."]}}